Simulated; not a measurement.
{"formula": "NaLiNpF6", "space_group": "P-31c", "property": "effective masses", "method": {"name": "r²SCAN without spin–orbit coupling or phonons, as the bare bands' conductivity masses, averaged over each edge's carriers at 300 K", "program": "The DFT code and BoltzTraP2 26.3.1"}, "notes": ["A carrier's mass is the harmonic mean over directions.", "The distance to the next band is the least at one k-point, among the states within 0.1 eV of the edge.", "The moments are held in their order, which a real crystal may have lost at 300 K. Another order, even of nearly the same energy, can halve or double a heavy mass.", "Values are capped at 50 mₑ. A heavier mass is only rough, and the interpolation's noise can make it far too light.", "In reality an actinide's 5f bands are much changed by spin–orbit coupling and by correlation, which are left out, so the figures for any edge that is made of them are only a rough guide.", "Coordinates of k are in the reciprocal axes of the conventional cell.", "The remaining notes are on the crystal's structure and ground state.", "A partly filled 5f shell has several states in r²SCAN, and a calculation can end in one that is up to 0.1 eV per atom above the lowest, with another gap and another ranking of the magnetic orders.", "The ground state's moments on neptunium are the spins alone, without the orbital moments that spin–orbit coupling brings. The real moments on neptunium, and their order, may be quite different, or they may vanish.", "r²SCAN puts the filled 5f levels of neptunium too high and the empty ones too low, so the real gap may be much wider than r²SCAN's, as it was by 1.5 to 2 eV in our tests of three dioxides.", "r²SCAN can choose the wrong magnetic order, or give one to a crystal that really has none."], "caution": "Some of these results are doubtful; see the notes after them.", "structure": {"cell": {"a": 5.501, "c": 9.553}, "sites": [["Na", "2b", 0, 0, 0], ["Li", "2c", "1/3", "2/3", 0.25], ["Np", "2d", "2/3", "1/3", 0.25], ["F", "12i", 0.0186, 0.3586, 0.134]], "relaxed_in": "r²SCAN", "starting_structure": "a calculated one from the Alexandria database"}, "values": {"electron_mass_mₑ": "over 50", "electron_masses_by_direction_mₑ": {"in the ab plane": "over 50", "along c": "over 50"}, "electron_density_of_states_mass_mₑ": 42, "effective_density_of_conduction_states_at_300_K_per_cm3": 6.8e+21, "conduction_bottom_at": "L", "distance_to_the_next_conduction_band_of_its_spin_eV": 0.12, "hole_mass_mₑ": "over 50", "hole_masses_by_direction_mₑ": {"in the ab plane": "over 50", "along c": "over 50"}, "hole_density_of_states_mass_mₑ": 36, "effective_density_of_valence_states_at_300_K_per_cm3": 5.5e+21, "valence_top_at": "near k = (0.67, −0.33, 0.05)", "distance_to_the_next_valence_band_of_its_spin_eV": 0.04}, "ground_state": {"method": "r²SCAN", "program": "dft", "energy_above_hull_meV_per_atom": 65, "magnetic_order": "antiferromagnetic"}, "notes_on_the_results": {"notes": ["Electrons, whose edge lies at L: 960 mₑ in the ab plane and over 100000 along c, with a harmonic mean of 1400. Their density-of-states mass, with all bands and valleys, is 41.9 mₑ. At the edge's own wavevector, the next band of its spin lies 0.15 eV higher. Among the states within 0.1 eV of the edge, that vertical distance falls to about 0.12 eV.", "The valence band comes within 0.02 eV of its top at L too.", "Holes, whose edge lies at a point near k = (0.67, −0.33, 0.05): 150 mₑ in the ab plane and over 100000 along c, with a harmonic mean of 230. Their band comes within 0.02 eV of that edge at L, where the gap counts as direct. Their density-of-states mass, with all bands and valleys, is 36.2 mₑ. At the edge's own wavevector, the next band of its spin lies 0.10 eV lower. Among the states within 0.1 eV of the edge, that vertical distance falls to about 0.04 eV.", "The gap of these bands, 2.01 eV, is well under HSE06's, 4.20, so their edges may be other states than the real ones, or have other shapes."], "on_the_method": {"known_error": "We have no test on magnets or on bands as narrow as its electrons' and holes', whose masses depend strongly on the functional, and whose real carriers often hop as small polarons."}}, "run_times": {"this_property": ["r²SCAN single point with band energies, 6 runs (18 atoms, 486 k-points, spin-polarised): from 56 s (bands at 2 k-points) to 3.1 min (bands at 320 k-points) on 16 vCPUs, summing to 10 min.", "BoltzTraP2, band interpolation and Boltzmann transport (18 atoms, 14 bands, 40 irreducible k-points): 8 s on 4 vCPUs (AMD EPYC).", "Together these used 2.7 vCPU-hours."]}}